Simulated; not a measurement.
{"material": "amorphous SiO₂/largely crystalline HfO₂ with an oxide layer of 50% B and 50% Dy", "family": "dipole layers between amorphous silica and largely crystalline hafnia", "design": {"dopant": "B", "codopant": "Dy", "share": 50}, "added_cations_1e14_per_cm2": {"B": 3.63, "Dy": 3.63}, "method": "Learned potentials made this structure. NEP89 quenched the two films, and PET-MAD relaxed them, and then, with every mass set to 25 u, melted the middle of the stack at 5000 K, held it at 3200 K for 4.5 ps, cooled it to 1400 K in 9 ps and then to 100 K, and relaxed it. r²SCAN in our DFT code at 500 eV (PAW, Γ point, dipole correction) then relaxed it for up to 12 steps, towards 0.12 eV/Å. Atoms tagged 0 stayed where the potentials put them, and those tagged 2 moved as one body. The undoped stacks' and crystalline oxides' values were calculated beforehand in our DFT code, with the same PAW files. A threshold shift is the vacuum step of a blank, which is the same stack with a layer of HfO₂, less this stack's. The learned potential is poor for open 4f shells, so it melted Y in place of Dy, and only the DFT relaxation tells the two apart. There Dy is trivalent, with its 4f electrons held in the core, so their levels are left out of the gap.", "check_against_measurements": "This method missed its check: for six elements, differences between mean shifts were 0.32 V off, where 0.25 was allowed and predicting no change gives 0.44. That supports a large change's direction, and not its size. The other quantities are unchecked. No measured shift was compared for B. Measured with Dy alone, in other stacks: about −0.25 V from a 1 nm cap, of which an unknown share reached the interface (Van Elshocht et al., Journal of Vacuum Science and Technology B 27, 209, 2009).", "limits": "There is no silicon channel, gate metal or fixed charge, and the layer was put at the interface by hand. The potentials have no explicit long-range electrostatics. PET-MAD's energies favour large dipoles more than r²SCAN's do, so it probably exaggerates differences between layers. The slab's free faces can set its gap. The melt's height is fixed by an assumed volume for each oxide, which the added thickness mostly repeats.", "note": "This is one small glass. Its step scatters from glass to glass by 0.6 to 1.2 V, depending on the layer, so only the mean of many is a prediction. A state's shares are as our DFT code divides it among the atoms, and another division would give other shares.", "caution": "Some of these results are doubtful; see the notes after them.", "zero_of_the_shifts": "The blank only adds HfO₂ to HfO₂, which should shift nothing, yet its vacuum step lies 0.26 ± 0.05 V from that of the stack with no layer, for an unknown cause. So the zero of these shifts is unsure by about that much, and those from the blank were mostly more negative than the measured ones.", "threshold_shift_of_all_cells_V": {"mean": -0.361, "standard_error": 0.077, "cells": 128, "mean_from_the_stack_with_no_layer": -0.097}, "r2SCAN": {"vacuum_step_hafnia_less_silica_eV": -2.982, "slab_gap_eV": 1.886, "highest_filled_state_shares": {"Si": 0.06, "O": 0.94, "Hf": 0.0, "Dy": 0.0, "B": 0.0}, "lowest_empty_state_shares": {"Si": 0.0, "O": 0.41, "Hf": 0.57, "Dy": 0.02, "B": 0.0}, "threshold_shift_V": 1.473, "largest_force_left_eV_per_angstrom": 2.716, "dopants": {"B": {"effective_coordination_number": 3.22, "oxygen_bond_angstrom": 1.397, "share_of_its_oxygens_on_Si": 0.25, "share_of_its_oxygens_on_Hf": 0.58}, "Dy": {"effective_coordination_number": 5.41, "oxygen_bond_angstrom": 2.241, "share_of_its_oxygens_on_Si": 0.32, "share_of_its_oxygens_on_Hf": 0.64}}, "Si_O_Si_bridges": 43, "oxygens_on_one_Si": 10, "O_O_bonds": 0}, "structure_from_the_learned_potentials": {"cell_angstrom": [10.5, 10.5, 29.0], "elements": "Si O O O O O O Si O Si O O Si O Si Si O O O O O O O Si O Si Si Si O Si O O Si O Si O O O Si Si O O O O O O Si Si O O O O O O Si Si O O O O O Si Si O O O O Si O Si O Si O Hf Hf O Hf Hf Hf O O Hf Hf O O Hf Hf O Hf O O O O O O O Hf O Hf Hf O O O Hf O O O O O O Hf O O Hf O O O Hf O O O Hf O O O Hf O Hf O O O O O O O Hf Hf O Hf Hf O O O O O Dy Dy B O O Dy Dy O O O B O B O O O B O O", "tags": "00010101010100010110011010101001110000010110100111100011001011001011111012222121222122121121212221111221221122111111122222211221112121211221211111111111111111111111", "positions_angstrom": [[4.192, 7.309, 6.28], [10.113, 2.678, 6.956], [5.676, 0.878, 5.158], [2.675, 5.662, 10.444], [7.445, 2.252, 6.664], [3.649, 4.907, 7.889], [2.158, 2.069, 6.435], [5.756, 4.134, 12.877], [2.629, 6.923, 6.053], [1.107, 2.424, 13.935], [1.363, 6.406, 8.381], [1.726, 9.758, 11.389], [7.486, 5.762, 8.615], [6.693, 7.176, 8.502], [5.198, 10.013, 5.978], [8.591, 0.309, 9.811], [8.448, 8.192, 6.414], [7.751, 5.444, 10.181], [4.555, 8.12, 13.927], [10.499, 6.681, 6.013], [5.989, 3.708, 5.291], [3.746, 3.311, 10.101], [9.293, 6.988, 14.443], [3.377, 1.341, 7.231], [10.363, 8.628, 12.756], [1.363, 6.176, 6.753], [0.83, 0.602, 11.5], [5.959, 2.256, 6.041], [6.31, 5.634, 12.427], [1.162, 3.162, 7.117], [6.44, 9.789, 6.999], [8.848, 5.065, 12.502], [1.154, 6.002, 9.94], [9.977, 0.198, 10.678], [8.837, 1.728, 7.261], [5.156, 6.067, 5.921], [8.263, 9.516, 8.817], [6.666, 4.734, 7.661], [5.213, 7.354, 9.118], [9.934, 4.046, 11.862], [4.788, 8.552, 5.374], [9.028, 2.778, 11.393], [0.624, 7.387, 10.59], [4.737, 2.256, 7.141], [7.458, 0.724, 10.923], [1.644, 3.34, 8.672], [6.424, 5.077, 6.067], [7.65, 2.027, 11.88], [6.366, 3.063, 11.833], [0.761, 2.007, 15.535], [0.286, 3.61, 13.177], [8.926, 6.031, 7.931], [8.643, 1.626, 8.869], [3.774, 10.405, 6.647], [3.783, 4.836, 9.42], [7.769, 5.95, 11.71], [4.245, 7.67, 7.878], [7.83, 5.786, 5.566], [2.266, 7.533, 12.629], [1.404, 4.589, 6.43], [5.665, 9.934, 15.124], [8.948, 8.101, 13.309], [8.938, 6.659, 6.421], [8.978, 0.225, 6.649], [0.764, 1.065, 13.085], [2.813, 1.052, 8.728], [0.219, 4.804, 10.641], [2.501, 2.369, 9.639], [1.599, 1.883, 10.878], [1.122, 8.31, 11.809], [4.976, 8.255, 10.416], [8.029, 9.513, 7.207], [7.757, 1.602, 13.424], [9.546, 1.494, 23.415], [4.298, 9.327, 22.314], [0.8, 7.888, 23.838], [6.047, 1.492, 23.415], [9.534, 0.208, 19.65], [9.546, 6.743, 23.414], [4.219, 8.378, 16.205], [2.548, 8.21, 22.021], [7.796, 9.33, 22.317], [2.548, 6.74, 23.411], [7.865, 6.701, 19.83], [0.794, 5.447, 23.78], [0.797, 4.077, 22.312], [0.942, 8.095, 18.599], [7.792, 5.45, 23.787], [7.59, 3.143, 17.974], [0.818, 4.168, 20.089], [7.798, 2.642, 23.841], [2.962, 7.261, 19.083], [6.048, 2.962, 22.026], [2.151, 4.874, 17.735], [7.799, 7.891, 23.842], [4.297, 7.888, 23.84], [7.796, 4.08, 22.315], [6.122, 9.63, 18.144], [4.262, 8.553, 18.224], [9.533, 5.499, 19.695], [0.735, 9.607, 20.196], [2.548, 2.96, 22.02], [4.295, 2.639, 23.84], [6.109, 5.452, 19.714], [7.792, 0.201, 23.79], [9.535, 0.241, 21.83], [6.095, 4.297, 18.125], [6.17, 3.748, 14.38], [0.8, 2.638, 23.839], [2.543, 0.236, 21.829], [0.276, 0.11, 16.48], [9.778, 9.402, 18.099], [4.53, 1.565, 19.228], [8.984, 6.108, 16.133], [7.895, 4.404, 15.92], [7.82, 1.465, 19.12], [0.5, 1.296, 18.45], [0.798, 9.326, 22.313], [9.546, 8.215, 22.026], [6.043, 0.24, 21.83], [0.794, 0.198, 23.782], [4.297, 4.077, 22.313], [2.544, 5.486, 21.828], [9.699, 6.814, 18.02], [6.972, 2.303, 16.126], [6.048, 6.74, 23.414], [6.041, 5.489, 21.828], [5.999, 0.419, 19.686], [0.41, 5.108, 16.157], [7.783, 4.196, 20.166], [4.298, 0.197, 23.785], [2.612, 3.054, 14.016], [6.048, 8.213, 22.026], [4.249, 4.635, 20.182], [9.535, 5.49, 21.829], [7.408, 0.33, 14.87], [7.594, 8.119, 18.419], [9.547, 2.964, 22.026], [2.548, 1.491, 23.412], [2.448, 5.457, 19.757], [4.297, 5.446, 23.784], [7.566, 7.378, 16.631], [1.08, 9.31, 15.404], [7.9, 9.543, 20.13], [2.797, 5.426, 14.576], [4.305, 6.963, 11.957], [2.457, 7.645, 14.844], [7.012, 3.486, 15.402], [4.17, 4.47, 12.896], [9.339, 4.106, 18.118], [0.689, 3.268, 17.441], [2.624, 0.59, 19.632], [5.687, 7.174, 18.73], [1.606, 7.04, 16.852], [0.708, 6.715, 20.021], [3.137, 4.343, 13.893], [8.11, 9.312, 13.893], [4.913, 8.816, 15.048], [2.368, 9.603, 18.047], [8.098, 7.485, 12.034], [5.032, 5.824, 9.913], [1.439, 5.697, 16.838], [8.924, 0.397, 16.11], [4.338, 9.586, 20.116]]}, "structure_after_r2SCAN": {"cell_angstrom": [10.5, 10.5, 29.0], "elements": "Si O O O O O O Si O Si O O Si O Si Si O O O O O O O Si O Si Si Si O Si O O Si O Si O O O Si Si O O O O O O Si Si O O O O O O Si Si O O O O O Si Si O O O O Si O Si O Si O Hf Hf O Hf Hf Hf O O Hf Hf O O Hf Hf O Hf O O O O O O O Hf O Hf Hf O O O Hf O O O O O O Hf O O Hf O O O Hf O O O Hf O O O Hf O Hf O O O O O O O Hf Hf O Hf Hf O O O O O Dy Dy B O O Dy Dy O O O B O B O O O B O O", "tags": "00010101010100010110011010101001110000010110100111100011001011001011111012222121222122121121212221111221221122111111122222211221112121211221211111111111111111111111", "positions_angstrom": [[4.192, 7.309, 6.28], [10.113, 2.678, 6.956], [5.676, 0.878, 5.158], [2.628, 5.587, 10.394], [7.445, 2.252, 6.664], [3.64, 4.866, 7.817], [2.158, 2.069, 6.435], [5.627, 4.098, 12.869], [2.629, 6.923, 6.053], [1.021, 2.201, 13.826], [1.363, 6.406, 8.381], [1.716, 9.602, 11.239], [7.486, 5.762, 8.615], [6.693, 7.176, 8.502], [5.198, 10.013, 5.978], [8.564, 0.301, 9.783], [8.448, 8.192, 6.414], [7.768, 5.614, 10.241], [4.566, 7.865, 13.678], [10.499, 6.681, 6.013], [5.989, 3.708, 5.291], [3.75, 3.297, 10.083], [9.806, 6.749, 14.496], [3.377, 1.341, 7.231], [10.379, 8.607, 12.718], [1.363, 6.176, 6.753], [0.848, 0.466, 11.373], [5.959, 2.256, 6.041], [6.208, 5.555, 12.358], [1.162, 3.162, 7.117], [6.44, 9.789, 6.999], [8.797, 4.976, 12.541], [1.095, 5.902, 9.902], [9.949, 0.15, 10.628], [8.837, 1.728, 7.261], [5.156, 6.067, 5.921], [8.263, 9.516, 8.817], [6.666, 4.734, 7.661], [5.213, 7.354, 9.118], [9.846, 3.958, 11.815], [4.788, 8.552, 5.374], [8.868, 2.753, 11.337], [0.504, 7.247, 10.587], [4.737, 2.256, 7.141], [7.381, 0.667, 10.855], [1.644, 3.34, 8.672], [6.424, 5.077, 6.067], [7.537, 1.946, 11.834], [6.222, 2.943, 11.908], [0.671, 1.646, 15.34], [0.224, 3.414, 13.083], [8.926, 6.031, 7.931], [8.643, 1.626, 8.869], [3.774, 10.405, 6.647], [3.765, 4.799, 9.334], [7.735, 5.963, 11.823], [4.245, 7.67, 7.878], [7.83, 5.786, 5.566], [2.185, 7.349, 12.576], [1.404, 4.589, 6.43], [5.82, 9.581, 14.798], [9.203, 7.964, 13.612], [8.938, 6.659, 6.421], [8.978, 0.225, 6.649], [0.743, 0.859, 12.96], [2.813, 1.052, 8.728], [0.159, 4.696, 10.61], [2.503, 2.358, 9.631], [1.606, 1.794, 10.842], [1.085, 8.19, 11.748], [4.974, 8.238, 10.417], [8.029, 9.513, 7.207], [7.751, 1.398, 13.338], [9.757, 0.805, 23.049], [4.509, 8.639, 21.948], [1.01, 7.2, 23.473], [6.258, 0.804, 23.05], [9.655, -0.451, 19.325], [9.757, 6.055, 23.048], [4.439, 7.994, 15.944], [2.759, 7.522, 21.656], [8.007, 8.642, 21.951], [2.758, 6.052, 23.045], [8.04, 6.04, 19.492], [1.005, 4.759, 23.415], [1.008, 3.388, 21.947], [1.142, 7.467, 18.188], [8.003, 4.761, 23.422], [7.916, 2.336, 17.556], [1.056, 3.475, 19.65], [8.009, 1.954, 23.475], [3.155, 6.618, 18.767], [6.258, 2.274, 21.66], [2.512, 4.28, 17.32], [8.009, 7.203, 23.476], [4.507, 7.2, 23.474], [8.007, 3.391, 21.95], [6.382, 8.968, 17.807], [4.5, 7.884, 17.97], [9.696, 4.89, 19.352], [0.874, 8.94, 19.809], [2.758, 2.272, 21.654], [4.506, 1.951, 23.474], [6.335, 4.713, 19.326], [8.003, -0.488, 23.424], [9.746, -0.448, 21.464], [6.437, 3.554, 17.785], [6.014, 3.813, 14.39], [1.01, 1.95, 23.473], [2.754, -0.452, 21.463], [0.033, -0.219, 16.204], [9.825, 8.857, 17.646], [4.709, 0.88, 18.974], [9.279, 5.407, 15.858], [8.133, 3.687, 15.548], [7.979, 0.858, 19.033], [0.662, 0.64, 18.044], [1.009, 8.638, 21.947], [9.757, 7.526, 21.66], [6.253, -0.449, 21.464], [1.005, -0.491, 23.417], [4.508, 3.389, 21.947], [2.755, 4.797, 21.462], [9.811, 6.265, 17.691], [6.586, 1.976, 15.8], [6.258, 6.052, 23.049], [6.252, 4.8, 21.462], [6.204, -0.246, 19.361], [0.672, 4.469, 15.824], [8.045, 3.542, 19.861], [4.508, -0.491, 23.419], [2.542, 2.823, 13.945], [6.259, 7.525, 21.66], [4.464, 3.976, 19.818], [9.746, 4.801, 21.463], [7.385, 0.244, 14.85], [7.802, 7.376, 18.019], [9.758, 2.276, 21.66], [2.758, 0.802, 23.047], [2.682, 4.805, 19.332], [4.508, 4.758, 23.418], [7.7, 6.53, 16.289], [1.18, 9.101, 15.288], [8.108, 8.832, 19.798], [2.731, 5.042, 14.935], [4.21, 6.834, 11.79], [2.495, 7.558, 14.745], [6.899, 3.18, 15.201], [4.022, 4.468, 12.984], [9.509, 3.585, 17.737], [0.937, 2.794, 17.268], [2.794, -0.089, 19.267], [5.883, 6.456, 18.374], [1.786, 6.461, 16.508], [0.913, 6.044, 19.601], [3.069, 4.089, 13.974], [8.734, 9.214, 14.552], [5.042, 8.478, 14.789], [2.642, 8.901, 17.784], [8.076, 7.401, 12.535], [4.997, 5.802, 9.854], [1.938, 5.068, 16.146], [8.72, 0.77, 16.341], [4.563, 8.898, 19.793]]}, "notes_on_the_results": {"known_limit": "Where our DFT code holds a lanthanide's 4f shell in the core, it uses pslibrary's PAW files with an added f projector. That projector was set by agreement with VASP, so a repeat in VASP isn't wholly independent. "}, "run_times": ["melt and quench of 2 cells with the learned potential PET-MAD, 64 runs (164 atoms): 2,063 to 5,415 s each on 4 vCPUs (AMD EPYC, Intel Xeon).", "r²SCAN relaxation in our DFT code, 128 runs (164 atoms): 121 to 945 s each on 16 vCPUs (AMD EPYC, Intel Xeon).", "HSE06 single point in our DFT code, 4 runs (164 atoms): 488 to 1,310 s each on 16 vCPUs (AMD EPYC, Intel Xeon)."]}